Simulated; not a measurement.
{"formula": "C18H18ClNO", "space_group": "P-1", "property": "relaxed structure and formation energy", "method": {"name": "r²SCAN+rVV10", "program": "dft", "known_error": "On molecular and organic crystals with hydrogen in our tests, none with a Hubbard U, it put 14 formation energies 0.1 eV per atom below their measured enthalpies, and made volumes 5% too small, on average. Its competing phases and elements may have used any of our builds. Put on one zero, their energies agreed within 0.13 meV per atom in nine of ten, but about one magnetic run in fifty ended in another state."}, "notes": ["The hull is built from a list of measured and predicted phases of these elements, in the same method. Most of those were relaxed by a learned potential and then loosely by DFT, which in a few left the potential's cell as it was.", "The formation energy leaves out zero-point energy, which matters with so much hydrogen, and in our tests those of compounds rich in N–H bonds lay 0.06 to 0.19 eV per atom below their measured enthalpies.", "The cohesive energy is relative to free atoms, and not to free molecules.", "An organic compound can lie far above the hull and still keep, since its bonds change only over high barriers.", "The groups are judged by their atoms' distances, and leave out bonds to metals.", "A label such as C1 counts that element's sites, in the structure's order.", "The formation energy is relative to graphite, H₂ molecules, O₂ molecules, N₂ molecules and Cl₂ molecules.", "Our list of phases has no other structure of this formula, so none was compared.", "In a crystal of molecules, the gap in r²SCAN+rVV10 was typically 35 to 45% narrower than by G₀W₀ in our tests."], "values": {"formation_energy_eV_per_atom": -0.097, "energy_above_hull_meV_per_atom": 192, "cohesive_energy_eV_per_atom": 4.96, "band_gap_eV": 3.06, "gap_is_direct": false, "least_direct_gap_eV": 3.08, "density_g_per_cm3": 1.37, "volume_Å3_per_atom": 9.29, "magnetic_order": "none", "covalent_groups_of_non_metals_per_formula_unit": {"C18H18ClNO": 1}, "dimensions_of_bonding": 0, "is_polar": false, "nearest_neighbours_Å": {"H–N": 1.03, "C–H": 1.08, "C–O": 1.25, "C–N": 1.34, "C–C": 1.39, "C–Cl": 1.74}, "neighbours": {"C1 and C9": "1 N at 1.34 to 1.42 Å and 2 C at 1.39 to 1.50 Å", "C2 and C16": "2 H at 1.09 to 1.10 Å (106 to 107° apart) and 2 C at 1.50 to 1.52 Å (C–C–C 112 to 116°)", "C3, C5, C6, C7, C10, C11, C14, C15, C17 and C18": "1 H at 1.08 to 1.09 Å and 2 C at 1.39 to 1.42 Å (C–C–C 119 to 124°)", "C4": "3 C (1 at 1.39, 1 at 1.40 and 1 at 1.52 Å)", "C8": "1 O at 1.25 Å and 2 C at 1.42 and 1.51 Å", "C12": "3 H at 1.09 Å and 1 C at 1.52 Å", "C13": "2 C at 1.39 Å (122° apart) and 1 Cl at 1.74 Å", "H1, H2, H3, H5, H6, H7, H8, H9, H10, H11, H12, H13, H14, H15, H16, H17 and H18": "1 C at 1.08 to 1.10 Å", "H4": "1 N at 1.03 Å, facing 1 O at 1.83 Å (N–H···O 135°)", "O": "1 C at 1.25 Å", "N": "1 H at 1.03 Å and 2 C at 1.34 and 1.42 Å (C–N–C 127°)", "Cl": "1 C at 1.74 Å"}, "lowest_mixture_of_other_formulas": [{"formula": "CH4", "space_group": "I-43m", "share_of_atoms": 0.385, "formation_energy_eV_per_atom": -0.258, "structure_is_from": "the Materials Project"}, {"formula": "C", "share_of_atoms": 0.385}, {"formula": "NH4Cl", "space_group": "P-43m", "share_of_atoms": 0.154, "formation_energy_eV_per_atom": -0.706, "structure_is_from": "the Materials Project"}, {"formula": "H2O", "space_group": "R-3", "share_of_atoms": 0.077, "formation_energy_eV_per_atom": -1.067, "structure_is_from": "the Materials Project"}], "energy_above_that_mixture_meV_per_atom": 192}, "structure": {"cell": {"a": 5.7, "b": 10.126, "c": 13.181, "alpha": 77.56, "beta": 86.25, "gamma": 77.4}, "sites": [["C", "2i", 0.0112, 0.2219, 0.4021], ["C", "2i", 0.0311, 0.8647, 0.6715], ["C", "2i", 0.069, 0.0832, 0.1515], ["C", "2i", 0.1246, 0.143, 0.2305], ["C", "2i", 0.1822, 0.1657, 0.4784], ["C", "2i", 0.204, 0.0893, 0.0596], ["C", "2i", 0.2377, 0.5538, 0.7858], ["C", "2i", 0.2367, 0.2373, 0.5527], ["C", "2i", 0.2952, 0.5775, 0.6799], ["C", "2i", 0.2992, 0.5513, 0.2826], ["C", "2i", 0.3198, 0.2077, 0.2159], ["C", "2i", 0.3539, 0.1831, 0.7405], ["C", "2i", 0.3597, 0.5719, 0.1773], ["C", "2i", 0.3963, 0.1559, 0.045], ["C", "2i", 0.4105, 0.4792, 0.8577], ["C", "2i", 0.4292, 0.1622, 0.631], ["C", "2i", 0.4542, 0.2143, 0.1236], ["C", "2i", 0.4733, 0.4764, 0.3538], ["H", "2i", -0.001, 0.9723, 0.6287], ["H", "2i", 0.0841, 0.9662, 0.8385], ["H", "2i", 0.0565, 0.5912, 0.8123], ["H", "2i", 0.0822, 0.5995, 0.5496], ["H", "2i", 0.1196, 0.5923, 0.3094], ["H", "2i", 0.1587, 0.0431, -0.0014], ["H", "2i", 0.2202, 0.8371, 0.6935], ["H", "2i", 0.1857, 0.1492, 0.7643], ["H", "2i", 0.2759, 0.0597, 0.4819], ["H", "2i", 0.3236, 0.2919, 0.7441], ["H", "2i", 0.3647, 0.2557, 0.2761], ["H", "2i", 0.3648, 0.4596, 0.9398], ["H", "2i", 0.408, 0.7968, 0.3935], ["H", "2i", 0.3963, 0.7337, 0.8873], ["H", "2i", 0.4266, 0.4578, 0.4359], ["H", "2i", 0.4743, 0.0522, 0.629], ["H", "2i", 0.4994, 0.1628, 0.9727], ["H", "2i", 0.4917, 0.1242, 0.796], ["O", "2i", 0.1321, 0.3588, 0.5559], ["N", "2i", 0.1198, 0.6492, 0.6051], ["Cl", "2i", 0.1436, 0.6657, 0.0872]], "relaxed_in": "r²SCAN+rVV10", "before_relaxation": {"source": "a measured one from the Crystallography Open Database", "space_group": "P-1", "cell": {"a": 5.828, "b": 10.359, "c": 13.206, "alpha": 77.47, "beta": 86.01, "gamma": 76.6}, "sites": [["C", "2i", 0.0113, 0.2254, 0.4047], ["C", "2i", 0.0317, 0.86, 0.6684], ["C", "2i", 0.0688, 0.0868, 0.1551], ["C", "2i", 0.1215, 0.1458, 0.2333], ["C", "2i", 0.1789, 0.1697, 0.4802], ["C", "2i", 0.2007, 0.0913, 0.0637], ["C", "2i", 0.2334, 0.5517, 0.7852], ["C", "2i", 0.2351, 0.2402, 0.5532], ["C", "2i", 0.2912, 0.5768, 0.6801], ["C", "2i", 0.3083, 0.5464, 0.2826], ["C", "2i", 0.3117, 0.2084, 0.2178], ["C", "2i", 0.3621, 0.1834, 0.7395], ["C", "2i", 0.3691, 0.5686, 0.178], ["C", "2i", 0.3877, 0.1559, 0.048], ["C", "2i", 0.404, 0.4793, 0.857], ["C", "2i", 0.4289, 0.1662, 0.6298], ["C", "2i", 0.443, 0.2138, 0.1257], ["C", "2i", 0.48, 0.4728, 0.3537], ["H", "2i", 0.0059, 0.9555, 0.6304], ["H", "2i", 0.0595, 0.9572, 0.8354], ["H", "2i", 0.0766, 0.584, 0.8081], ["H", "2i", 0.085, 0.6029, 0.5613], ["H", "2i", 0.1522, 0.5809, 0.3052], ["H", "2i", 0.163, 0.05, 0.0113], ["H", "2i", 0.1993, 0.8306, 0.6886], ["H", "2i", 0.2208, 0.148, 0.7622], ["H", "2i", 0.2622, 0.0784, 0.4837], ["H", "2i", 0.3298, 0.2799, 0.7419], ["H", "2i", 0.3521, 0.2478, 0.2707], ["H", "2i", 0.3658, 0.463, 0.9291], ["H", "2i", 0.4268, 0.7993, 0.3922], ["H", "2i", 0.4284, 0.7425, 0.884], ["H", "2i", 0.4411, 0.4563, 0.4257], ["H", "2i", 0.4656, 0.0684, 0.6284], ["H", "2i", 0.4767, 0.1603, 0.9848], ["H", "2i", 0.4924, 0.1335, 0.7856], ["O", "2i", 0.1325, 0.3594, 0.5566], ["N", "2i", 0.1166, 0.6467, 0.6046], ["Cl", "2i", 0.1556, 0.6614, 0.0877]]}}, "measured": ["Measured at 100 K: a = 5.828 Å, b = 10.359 Å, c = 13.206 Å, α = 77.47°, β = 86.01° and γ = 76.60° (Young et al., RSC Adv., 2016; COD 7227087). The relaxed volume is 4.2% smaller. In the measured cell, the relaxed fractional coordinates put every atom but H within 0.08 Å of its measured place, and every H within 0.23 Å. A measured place of H is often rough, above all where it was found with X-rays, which hardly see H and put it too near the atom that it is bonded to."], "notes_on_the_results": {"notes": ["DFT reaches this structure both by itself and after a learned potential has taken the relaxation's first steps. No distortion of lower symmetry was looked for, except any that an order of spins or orbitals brings, so the crystal may be unstable against one.", "The strongest bonds, judged by their lengths, form separate C₁₈H₁₈ONCl groups, and the shortest contact between those is H–H at 2.08 Å. Between atoms other than H it is O–O at 3.04 Å.", "No moments survive from a start with parallel spins.", "The band gap is indirect, from the zone-boundary point k = (0, 0, 0.5) to Γ. At their nearest, the two edges' k-points lie 0.24 Å⁻¹ apart. The least direct gap lies at the zone-boundary point k = (0, 0, 0.5). Here k is in the reciprocal axes of the conventional cell."]}, "run_times": {"relaxation_and_ground_state": ["The learned potential PET-MAD, first guess at the structure, which DFT may not use (78 atoms): 44 s on 4 vCPUs (Intel Xeon).", "r²SCAN+rVV10 single point, 2 runs (78 atoms, 16 k-points, spin-polarised): 26 to 51 s each on 16 vCPUs (Intel Xeon).", "r²SCAN+rVV10 relaxation, 3 runs (78 atoms): from 23 s (12 k-points, 12 steps) to 58 s (72 k-points, 2 steps) on 16 vCPUs, summing to 2.3 min.", "r²SCAN+rVV10 single point with band energies, 3 runs (78 atoms, 16 k-points): from 15 s (bands at 30 k-points) to 40 s (bands at 79 k-points) on 16 vCPUs, summing to 79 s.", "Together these used 82 vCPU-minutes."]}}